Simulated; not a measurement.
{"film": "amorphous In–Ga oxide (In:Ga = 3:1)", "defect": "an added water molecule", "series": "Water molecules in amorphous In–Ga oxide (In:Ga = 3:1), from site to site", "method": "Plane-wave PAW DFT in our DFT code, at the one k-point (¼, ¼, ¼) and at the film's own fixed lattice. r²SCAN found the structures, with the middle of a smooth cutoff at 330 eV in the searches and then at 540 eV. HSE06, DD-PBE0 and HISS are single points at those structures, at 510 eV. DD-PBE0 has 1/ε∞ = 0.255 of exact exchange, by the film's calculated ε∞, and HISS is a double range-separated hybrid. An even number of electrons was relaxed without spin, and then tested for a lower magnetic state in r²SCAN, but not in the hybrids. \"HSE06, relaxed\" is no single point, but has each structure converged again in HSE06. At each charge DFT relaxed starting structures about the site. Where a first round of those gave a form of the wanted sort, with an even number of electrons, a learned potential proposed more. The lowest form of that sort was taken, which needn't be the lowest in the cell. Where hops were searched, it then settled, step by step, into any lower minimum that it reaches with its charge kept, either over less than 0.2 eV or, if that minimum is no hop away, by a way no higher than its lowest hop. The film wasn't annealed about it. Only the neutral molecule was searched, whole or split into two hydroxyls. For those, each H in turn was also tried on every O within 6 Å of the chosen one, so they needn't be neighbours. The first starts lay within about 3.5 Å of the chosen O, and were followed wherever they relaxed to. No dispersion correction was added, which would lower a molecule's energy in the film. Its turning and rattling are treated as harmonic vibrations, which is crude in a wide void. A formation energy counts from the free molecule at rest. The edges are from a 2×2×2 mesh through Γ. Electrons that spread over more than a quarter of the atoms are the band's, and give no value. Atoms' charges and spins, lengths and harmonic wavenumbers are r²SCAN's, the last with all but the defect's own atoms held. A free energy adds the ideal gases, those atoms' modes and an O₂'s spin states, less the chosen O's three modes for each O of the film that those atoms include or replace, and no other change in the film's vibrations or edges. To see whether the glass itself had relaxed, each of r²SCAN's forms was undone and relaxed, which can miss a gain. A form one hop away wasn't, and may include one. It's the end of a hop that was recorded, and others may end lower. In, Ga and Zn count as bonded to O, F or N within 2.65, 2.35 and 2.5 Å, and to Cl within 0.35 more. Two anions are bonded within 2.1 Å, or 2.3 with Cl. A metal's count of O leaves out an added O₂. Its bond to O is broken or made if it passes that length by 0.15 Å on both sides. Coordinates are in Å from the middle of the defect's anions, or from the O that has most of a lone hole, as are a form's distances to the chosen site and to other forms. The film's change leaves out any atom that is added or taken out, with its bonds.", "film's_making": "The film is modelled by 8 cubic, periodic and stoichiometric cells of 180 atoms, with no surface and no hydrogen of their own. A learned potential cooled each from a melt, at 10 K/ps from 1,900 to 700 K, at no pressure. r²SCAN relaxed the cells to zero pressure, though a cube keeps a shear stress of about 1 GPa, and aged them: it put a vacancy (neutral, and +2) or a proton at each O, or a hydride beside each metal atom, relaxed, undid that and relaxed again, and kept any form that was over 0.04 eV lower with no O–O or metal–metal bond. A wider search can still find lower ones. A sputtered or ALD film isn't made so, and its structure may differ.", "known_errors": "At 30 sites of ten such defects in three compositions, r²SCAN's search was repeated with up to twice the starts and other random shakes. Of their 55 forms, 51 kept their energy within 0.05 eV. The other four differed by 0.3 to 0.5 eV (20 to 35% of r²SCAN's mean gap), two each way, so a search can miss a lower form. In cells four times as large, relaxed again in r²SCAN at the lower cutoff and with no new search, 55 formation energies moved by 0.13 eV, and 39 levels by 0.12 (root mean squares; both about 9% of that gap). Those of charged added O, of two holes and of two trapped electrons moved by up to 0.5. At the same structures, 16 r²SCAN levels differed in VASP by 0.04 eV, and 47 formation energies by 0.08 (root mean squares; 3 and 6% of that gap).", "lab_check": "No energy or level of this defect in an amorphous film was compared with a measurement, so those and their trends with composition are unchecked. In crystals, the enthalpies of making Zn(OH)₂, GaOOH and In(OH)₃ from their metals' oxides and water vapour were compared with measured ones, at 298 K and with r²SCAN's harmonic modes. HSE06's were 20% off (0.14 eV for each H₂O; a root mean square), within our bar of 0.2 eV, DD-PBE0's 19%, HISS's 18% and r²SCAN's 6%. HSE06's changes between metals were off by 97% of the measured changes (0.2 eV), which misses our bar of 50%, mostly as it binds GaOOH's water too weakly. The other hybrids' were about as far off, and r²SCAN's by 25%.", "cell": {"atoms": "In54 Ga18 O108", "side_Å": 13.21, "film's_density_g/cm³": 6.51}, "site": "cell 5, site 119, an O that was chosen beside its cell's widest void", "cell's_gap_eV": {"r²SCAN": 1.24, "HSE06": 2.21, "DD-PBE0": 2.95, "HISS": 3.14, "HSE06, relaxed": 2.24}, "charges": [{"charge": "0", "starting_structures": "186", "it_is": "two hydroxyls", "its_anions": [{"atom": "O", "its_metals_(and_how_many_O_each_has)": "Ga at 1.85 Å (4 O), In at 2.14 Å (6 O)", "Bader_charge_e": -1.31}, {"atom": "O", "its_metals_(and_how_many_O_each_has)": "In at 2.13 Å (6 O), In at 2.63 Å (7 O)", "Bader_charge_e": -1.29}], "hydrogen": [{"nearest_O_Å": 0.999, "next_O_Å": 1.69, "between_those_O_Å": 2.67, "nearest_O's_metals": "Ga at 1.85 Å (4 O), In at 2.14 Å (6 O)", "other_H_Å": 2.109, "Bader_charge_e": 0.64}, {"nearest_O_Å": 0.977, "next_O_Å": 1.79, "between_those_O_Å": 2.64, "nearest_O's_metals": "In at 2.13 Å (6 O), In at 2.63 Å (7 O)", "other_H_Å": 2.109, "Bader_charge_e": 0.58}], "from_the_chosen_site_Å": 4.67, "film's_change": {"furthest_move": "O by 0.52 Å", "move_over_0.5_Å": "1 O", "bonds_broken": "1 In–O"}, "atoms_within_3.5_Å_xyz": "H -0.32 -0.11 0.16; O -0.94 -0.86 0.40; O 0.94 0.86 -0.40; H 0.47 1.69 -0.59; O 0.69 -1.40 -2.07; O 2.16 -0.84 1.35; Ga -0.96 -1.22 2.21; Ga 1.55 0.67 2.21; In -1.32 -2.09 -1.31; In 1.81 -2.18 -0.14; O -0.14 0.28 2.84; In 1.96 0.41 -2.21; O -1.93 2.26 0.92; O 1.51 2.46 1.80; O -2.46 -0.71 -2.38", "its_own_atoms'_wavenumbers_cm⁻¹": [3458, 3042, 1233, 1045, 899, 737, 594, 429, 412, 300, 205, 160], "formation_energy_eV": {"r²SCAN": -1.19, "HSE06": -0.86, "DD-PBE0": -0.88, "HISS": -0.98, "HSE06, relaxed": -0.84}, "to_add_for_a_free_energy_eV": {"against": "0.01 bar of H₂O", "100 °C": 0.83}, "lowest_form_of_the_other_sort": {"it_is": "a whole molecule", "its_anions": [{"atom": "O", "its_metals_(and_how_many_O_each_has)": "In at 2.17 Å (6 O)", "Bader_charge_e": -1.33}], "hydrogen": [{"nearest_O_Å": 1.039, "next_O_Å": 1.46, "between_those_O_Å": 2.48, "nearest_O's_metals": "In at 2.17 Å (6 O)", "other_H_Å": 1.751, "Bader_charge_e": 0.66}, {"nearest_O_Å": 1.011, "next_O_Å": 1.55, "between_those_O_Å": 2.49, "nearest_O's_metals": "In at 2.17 Å (6 O)", "other_H_Å": 1.751, "Bader_charge_e": 0.63}], "from_the_chosen_site_Å": 5.49, "film's_change": {"furthest_move": "O by 0.20 Å"}, "atoms_within_3.5_Å_xyz": "O 0.00 0.00 0.00; H -0.31 0.96 -0.07; H -0.67 -0.69 0.39; In 1.24 -0.46 -1.72; O -1.31 -1.91 0.89; O -0.05 2.47 -0.26; O -0.05 -2.27 -1.56; In 1.94 2.01 0.55; O 0.75 1.53 2.30; O 1.50 -1.62 1.83; Ga 0.79 -0.22 2.80; O -0.25 0.75 -2.89; O 2.52 1.17 -1.32; In 0.90 -3.00 0.43; Ga -0.61 2.50 -2.07; O -2.69 1.37 1.48; O 2.75 -1.83 -0.80; In -1.05 2.73 1.81", "its_own_atoms'_wavenumbers_cm⁻¹": [2808, 2303, 1468, 1159, 1021, 933, 409, 322, 194], "formation_energy_eV": {"r²SCAN": -1.1, "HSE06": -0.76, "DD-PBE0": -0.78, "HISS": -0.87, "HSE06, relaxed": -0.75}, "to_add_for_a_free_energy_eV": {"against": "0.01 bar of H₂O", "100 °C": 0.81}}}], "two_hydroxyls_over_the_whole_molecule_eV": {"r²SCAN": -0.09, "HSE06": -0.1, "DD-PBE0": -0.1, "HISS": -0.11, "HSE06, relaxed": -0.09}, "note_on_the_runs": "A run of rough relaxations has up to four, with the time of all and the steps of the longest.", "run_times": ["rough r²SCAN relaxations of a search, in our DFT code, 51 runs (180 to 183 atoms): 88 to 3,147 s each on 4 vCPUs (AMD EPYC, Intel Xeon).", "relaxations with a learned potential, and not DFT (183 atoms): 6 s on one shared H100.", "r²SCAN relaxation and single point, in our DFT code, 2 runs (183 atoms): 248 to 296 s each on 8 vCPUs (AMD EPYC).", "single points in HSE06, DD-PBE0, HISS, with the search for lower states, in our DFT code, 2 runs (183 atoms): 53 to 59 s each on one H100.", "HSE06 relaxation and single point, in our DFT code, 2 runs (183 atoms): 25 to 29 s each on one H100.", "r²SCAN force constants by finite differences, in our DFT code, 3 runs (180 to 183 atoms): 245 to 1,926 s each on 8 vCPUs (AMD EPYC, Intel Xeon).", "the molecule H₂O in each method, with its modes, in our DFT code (3 atoms): 270 s on 8 vCPUs (AMD EPYC).", "rough r²SCAN relaxations of a search, in our DFT code (180 atoms): 80 s on 8 vCPUs (AMD EPYC).", "r²SCAN relaxation and single point, in our DFT code (180 atoms): 12 s on one H200.", "single points in HSE06, DD-PBE0, HISS, with the search for lower states, in our DFT code (180 atoms): 44 s on one H200.", "HSE06 relaxation and single point, in our DFT code (180 atoms): 26 s on one H200.", "single points in r²SCAN, HSE06, DD-PBE0, HISS, with the search for lower states, in our DFT code (180 atoms): 145 s on one H200.", "single points in HSE06, with the search for lower states, in our DFT code (180 atoms): 40 s on one H200."]}